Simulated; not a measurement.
{"subject": "Diffusion of one Ir adatom on Co(10-10)", "series": ["Adatoms on Co(10-10), in which the adatom changes", "Ir adatoms on metals' hcp (10-10) faces, in which the substrate's metal changes"], "substrate": "The cell has Co₆₄ and one adatom, in 10.06 × 8.18 Å at 90°, and is 23.1 Å high. It was cut from the hcp crystal (a = 2.516 Å in RPBE, and r²SCAN+rVV10's c/a of 1.626), with close-packed rows along x, and its lowest 24 atoms are held. In RPBE the slab's moments of over 0.3 μB are all parallel. The clean slab was relaxed in each semilocal method, also from one random shake, which found nothing lower by over 0.02 eV. No other reconstruction was tried, whatever the real face does.", "method": {"RPBE": "Plane-wave PAW in the DFT code, with a cutoff of 420 eV (the middle of a smooth one), 3 × 4 k-points shifted off Γ, Gaussian smearing of 0.15 eV extrapolated to zero, and a dipole correction. Spin is collinear, with a free moment. Each site and saddle is converged to 0.03 eV/Å on DFT's own forces, and each saddle's DFT curvature along its path is negative or nearly zero, unless a doubt says otherwise. Forces had an SCF tolerance of 1e-6 eV an atom, which is looser than the default. Each energy had the default, and the program's search for lower electronic states. In a magnetic slab that search keeps the order of the slab's moments.", "r²SCAN+rVV10": "Converged in the same way at its own lattice constant (-2.1%), with a cutoff of 570 eV. RPBE's points didn't give its barriers, so it had a search of its own, from those paths.", "search": "The learned potential PET-OMat-S v1.0.0, corrected to this case's 41 RPBE points, proposed the structures. From 8 unlike places it found 2 sites and traced 4 paths between sites, and 5 exchanges with one surface atom, of which DFT followed the lowest if it came within about 0.6 eV of the hops. Every energy here is DFT's, but which sites a saddle joins, and the stability of each point in other directions, rest on that corrected potential.", "left_out": "The energies have no zero-point or thermal part, and no spin–orbit coupling. The cell is neutral, and the surface has no defects but those named."}, "known_errors": ["Against 87 measured barriers on flat faces, mostly of metals, r²SCAN+rVV10's median error is 26% (0.08 eV), more often too high than too low, which misses our mark of 20%. Between cases that share an adatom or a substrate and differ by over 0.1 eV, it has the right order in 169 of 186 pairs, with a mean error of 47% of the mean difference. The measurements have errors too, and those of different laboratories sometimes differ severalfold. On the 67 that all three have, the median errors are 25% in r²SCAN+rVV10, 26% in PBEsol and 19% in RPBE.", "Against 26 measured adsorption energies of metal atoms, nearly all on metals, r²SCAN+rVV10's median error is 26% (0.53 eV; always guessing the measured median gives 15%), and it binds too strongly in 21. That misses our mark of 10%.", "A harder search from other starts, begun on another potential, was made for 24 random cases of this sort. It changed none of 31 barriers by over 0.03 eV, and 2 more had a value in only one of the searches. Rearranged structures are only met by chance, and it met one over 0.1 eV below the usual search's lowest in 1 of those cases. In one its lowest site was 1.6 eV (20%) higher.", "In 15 random cases on flat metals, two more layers with a finer k-mesh and more vacuum changed barriers by a mean of 0.01 eV (2% of their mean size) and at most 0.03 eV, and adsorption energies by a mean of 0.04 eV (1% or less of their mean size) and at most 0.14 eV. In 1 case the larger cell gave no barrier. In one more the two cells' lowest sites were unlike structures, 2.8 eV apart.", "In 11 random cases on flat metals, a wider cell changed barriers by a mean of 0.01 eV (3% of their mean size) and at most 0.07 eV, and adsorption energies by a mean of 0.04 eV (1% of their mean size) and at most 0.11 eV. In one more the two cells' lowest sites were unlike structures, 1.1 eV apart."], "meanings": "An adsorption energy is from the clean slab and the free atom, and is negative where the atom binds. A barrier for hopping is the highest saddle on the lowest route that was found from the adatom's lowest site to a copy of it, less that site's energy. A structure counts as rearranged, and not as a site, if an atom of the slab has left its place, or if the adatom lies over 2 Å below where it would touch the slab from above (by covalent radii). In an exchange the adatom takes a surface atom's place, and that atom becomes the adatom. Its barrier also counts from the lowest site.", "doubts": ["Some of these results are doubtful; see the notes after them."], "energies_eV": {"barrier for hopping, in the easiest direction": {"RPBE": 0.084, "r²SCAN+rVV10": 0.139}, "barrier for hopping, in any other direction": {"RPBE": 1.145, "r²SCAN+rVV10": 1.427}, "barrier for exchange with a surface atom": {"RPBE": 0.871, "r²SCAN+rVV10": 0.82}, "adsorption energy": {"RPBE": -5.438, "r²SCAN+rVV10": -6.437}}, "rates_per_second": {"about": "At 25, 100, 250 and 400 °C, for crossing one copy of that saddle from the site that its barrier counts from, by transition-state theory with no tunnelling or recrossing. Every method takes RPBE's prefactors, which treat the adatom alone, on a held slab, as a quantum harmonic oscillator. The prefactors haven't been checked against measurements, and an error of 0.1 eV in a barrier changes a rate 49-fold at 25 °C and 5.6-fold at 400 °C.", "hopping, in the easiest direction": {"prefactor": "2.2e12, 2.2e12, 2.2e12, 2.2e12 (from vibrations of 1.7, 2.5 and 4.4 THz at the site, and 1.9 and 4.5 THz across the saddle)", "RPBE": "8.5e10, 1.6e11, 3.5e11, 5.3e11", "r²SCAN+rVV10": "1.0e10, 3.0e10, 1.0e11, 2.0e11"}, "hopping, in any other direction": {"prefactor": "1.3e12, 1.3e12, 1.3e12, 1.3e12 (from vibrations of 1.7, 2.5 and 4.4 THz at the site, and 3.0 and 4.6 THz across the saddle)", "RPBE": "5.9e-8, 4.6e-4, 1.3e1, 3.6e3", "r²SCAN+rVV10": "1.0e-12, 7.1e-8, 2.4e-2, 2.8e1"}, "exchange with a surface atom": {"prefactor": "2.2e12, 2.2e12, 2.2e12, 2.2e12 (assumed to be that for hopping in the easiest direction, so these rates may be tenfold off or more)", "RPBE": "4.2e-3, 3.9e0, 9.1e3, 6.7e5", "r²SCAN+rVV10": "3.1e-2, 1.9e1, 2.8e4, 1.6e6"}}, "routes_in_RPBE": {"barrier for hopping, in the easiest direction": "The route runs along the close-packed rows. On the corrected potential the route has 2 moves, of 1.2 and 1.4 Å, and advances by (2.5, 0.0) Å.", "barrier for hopping, in any other direction": "The route runs across the close-packed rows. On the corrected potential the route has 1 move, of 4.1 Å, and advances by (0.0, 4.1) Å.", "barrier for exchange with a surface atom": "On the corrected potential the Co atom that is pushed out ends 4.2 Å from where the adatom was, across the close-packed rows."}, "sites_and_saddles_in_RPBE": {"lowest site": {"place": "a long bridge, in the trough", "nearest_neighbours_A": "1 Co at 2.41, 1 Co at 2.42, 2 Co at 2.45", "height_over_the_clean_slab's_outermost_atom_A": 1.38, "most_displaced_atom_of_the_slab": "Co, by 0.08 Å", "adatom's_Bader_charge_e": -0.52, "adatom's_Hirshfeld_moment_muB_along_the_top_layer's": 1.38, "change_in_the_work_function_eV": -0.13, "atoms_around_the_adatom_A": "Ir 0.00 0.00 0.00; Co -1.33 0.00 -2.01; Co 1.34 0.00 -2.01; Co 0.01 -2.06 -1.34; Co 0.01 2.06 -1.34; Co -2.51 -2.05 -1.35; Co -2.51 2.06 -1.35; Co 2.52 -2.06 -1.35; Co 2.52 2.06 -1.35; Co 0.01 0.00 -4.19"}, "saddle of the hop in the easiest direction": {"energy_over_the_lowest_site_eV": 0.084, "place": "0.4 Å from a hollow of the trough", "nearest_neighbours_A": "1 Co at 2.30, 1 Co at 2.53, 1 Co at 2.54", "height_over_the_clean_slab's_outermost_atom_A": 1.37, "most_displaced_atom_of_the_slab": "Co, by 0.27 Å", "adatom's_Bader_charge_e": -0.54, "adatom's_Hirshfeld_moment_muB_along_the_top_layer's": 1.36, "change_in_the_work_function_eV": -0.09, "adatom's_rough_share_of_the_motion_along_the_path": 0.8, "atoms_around_the_adatom_A": "Ir 0.00 0.00 0.00; Co 0.42 -0.01 -2.27; Co -0.87 2.00 -1.28; Co -0.87 -2.01 -1.28; Co 1.60 1.93 -1.24; Co 1.60 -1.94 -1.25; Co -2.13 -0.01 -1.91; Co 2.92 -0.01 -1.99; Co 0.38 2.08 -3.45; Co 0.38 -2.09 -3.45; Co -3.40 2.06 -1.37"}, "saddle of the hop in another direction": {"energy_over_the_lowest_site_eV": 1.145, "place": "a short bridge, on a row", "nearest_neighbours_A": "2 Co at 2.27", "height_over_the_clean_slab's_outermost_atom_A": 1.77, "most_displaced_atom_of_the_slab": "Co, by 0.14 Å", "adatom's_Bader_charge_e": -0.41, "adatom's_Hirshfeld_moment_muB_along_the_top_layer's": 1.51, "change_in_the_work_function_eV": -0.17, "adatom's_rough_share_of_the_motion_along_the_path": 0.92, "atoms_around_the_adatom_A": "Ir 0.00 0.00 0.00; Co 1.40 0.00 -1.79; Co -1.40 0.00 -1.79; Co 0.00 2.02 -2.26; Co 0.00 -2.02 -2.26; Co 0.00 0.00 -3.84; Co -2.54 2.06 -2.42; Co 2.54 2.06 -2.42; Co -2.54 -2.06 -2.42; Co 2.54 -2.06 -2.41"}, "saddle of the exchange": {"energy_over_the_lowest_site_eV": 0.871, "nearest_neighbours_A": "1 Co at 2.34, 2 Co at 2.38", "height_over_the_clean_slab's_outermost_atom_A": 1.14, "most_displaced_atom_of_the_slab": "Co, by 1.26 Å, with its neighbours 2 Co at 2.27, 1 Ir at 2.34 Å", "adatom's_Bader_charge_e": -0.55, "adatom's_Hirshfeld_moment_muB_along_the_top_layer's": 1.26, "change_in_the_work_function_eV": -0.08, "adatom's_rough_share_of_the_motion_along_the_path": 0.24, "atoms_around_the_adatom_A": "Ir 0.00 0.00 0.00; Co 0.00 -2.31 -0.36; Co -1.33 0.82 -1.79; Co 1.33 0.82 -1.80; Co 2.36 -1.28 -1.04; Co -2.36 -1.28 -1.04; Co 0.00 2.81 -1.08; Co -1.25 -1.33 -3.18; Co 1.25 -1.33 -3.18; Co 2.53 2.78 -1.12; Co -2.53 2.78 -1.12; Co 0.00 0.71 -3.95; Co 1.33 -3.43 -1.82; Co -1.33 -3.44 -1.82"}, "end of the exchange": {"nearest_neighbours_A": "1 Co at 2.51, 2 Co at 2.53, 2 Co at 2.55, 2 Co at 2.56, 2 Co at 2.57", "height_over_the_clean_slab's_outermost_atom_A": 0.13, "most_displaced_atom_of_the_slab": "Co, by 2.57 Å, with its neighbours 1 Co at 2.34, 2 Co at 2.37, 1 Ir at 2.51 Å", "place": "in the place of the atom that it pushed out", "adatom's_Bader_charge_e": -0.73, "adatom's_Hirshfeld_moment_muB_along_the_top_layer's": 0.66, "change_in_the_work_function_eV": -0.23, "atoms_around_the_adatom_A": "Ir 0.00 0.00 0.00; Co 0.00 -2.20 1.20; Co 1.29 2.05 -0.73; Co -1.29 2.05 -0.73; Co -2.55 0.00 -0.09; Co 2.55 0.00 -0.09; Co 1.28 -0.01 -2.22; Co -1.28 -0.01 -2.22; Co 1.33 -2.06 -0.75; Co -1.33 -2.06 -0.75; Co 0.00 2.04 -2.92; Co 0.00 -2.06 -2.94; Co 0.00 4.06 -0.13"}, "other site 1": {"energy_over_the_lowest_site_eV": 0.074, "place": "a hollow of the trough", "nearest_neighbours_A": "1 Co at 2.30, 4 Co at 2.63", "height_over_the_clean_slab's_outermost_atom_A": 1.39, "most_displaced_atom_of_the_slab": "Co, by 0.29 Å", "adatom's_Bader_charge_e": -0.54, "adatom's_Hirshfeld_moment_muB_along_the_top_layer's": 1.37, "change_in_the_work_function_eV": -0.08, "atoms_around_the_adatom_A": "Ir 0.00 0.00 0.00; Co 0.01 0.00 -2.30; Co -1.23 1.95 -1.27; Co -1.23 -1.95 -1.27; Co 1.24 1.94 -1.27; Co 1.24 -1.94 -1.27; Co -2.52 0.00 -1.98; Co 2.53 0.00 -1.98; Co 0.01 2.09 -3.47; Co 0.01 -2.09 -3.47"}}, "in_the_other_searches": {"r²SCAN+rVV10": {"lowest site": {"place": "a hollow of the trough", "nearest_neighbours_A": "1 Co at 2.27, 2 Co at 2.53, 2 Co at 2.60", "size_of_the_adatom's_moment_muB": 1.46}, "saddle of the easiest hop": {"place": "a long bridge, in the trough", "nearest_neighbours_A": "2 Co at 2.38, 1 Co at 2.40, 1 Co at 2.42", "size_of_the_adatom's_moment_muB": 1.55}}}, "clean_surface": {"work_function_eV": {"RPBE": 4.54, "r²SCAN+rVV10": 4.82}, "top_layer's_d_band_centre_from_the_Fermi_level_eV": {"RPBE": {"Co": -1.37}}, "largest_Hirshfeld_moment_of_an_atom_muB": {"RPBE": 1.88, "r²SCAN+rVV10": 1.96}}, "free_atom": {"moment_muB": {"RPBE": 3.0, "r²SCAN+rVV10": 3.0}}, "notes_on_the_results": {"doubts": ["The search in r²SCAN+rVV10 ended with a site or path that DFT hadn't converged and that might change a barrier."]}, "run_times": ["r²SCAN+rVV10 relaxation of a bulk metal in the DFT code (2 atoms): 14 s on 8 vCPUs (AMD EPYC).", "r²SCAN+rVV10 relaxation of a clean slab (64 atoms): 392 s on 16 vCPUs (AMD EPYC).", "RPBE relaxation of a bulk metal in the DFT code (2 atoms): 13 s on 8 vCPUs (AMD EPYC).", "RPBE relaxation of a clean slab, 2 runs (64 atoms): 38 to 169 s each on 16 vCPUs (AMD EPYC).", "search for sites and paths on the learned potential PET-OMat-S v1.0.0 (65 atoms): 96 s on 8 vCPUs (AMD EPYC).", "RPBE single points that steer the search in the DFT code, 5 runs (65 atoms): 82 to 173 s each on 16 vCPUs (AMD EPYC, Intel Xeon, Intel Xeon 6975P-C).", "search for sites and paths on the learned potential PET-OMat-S v1.0.0, corrected to the DFT points so far, 16 runs (65 atoms): 165 to 450 s each on 8 vCPUs (AMD EPYC, Intel Xeon).", "RPBE points that settle a minimum, and its search for lower states, in the DFT code, 3 runs (65 atoms): 364 to 660 s each on 16 vCPUs (AMD EPYC 9755, Intel Xeon).", "RPBE points that settle a saddle, and its search for lower states, in the DFT code, 4 runs (65 atoms): 272 to 657 s each on 16 vCPUs (AMD EPYC, Intel Xeon).", "RPBE single point of a clean slab, with the search for lower states, in the DFT code (64 atoms): 175 s on 16 vCPUs (AMD EPYC).", "RPBE states of a free atom in the DFT code (1 atoms): 49 s on 8 vCPUs (AMD EPYC).", "RPBE single points for the adatom's vibrations in the DFT code, 3 runs (65 atoms): 230 to 321 s each on 16 vCPUs (AMD EPYC).", "r²SCAN+rVV10 single point of a clean slab, with the search for lower states, in the DFT code (64 atoms): 1,036 s on 16 vCPUs (AMD EPYC 9755).", "r²SCAN+rVV10 states of a free atom in the DFT code (1 atoms): 242 s on 8 vCPUs (AMD EPYC).", "r²SCAN+rVV10 points that settle a minimum, and its search for lower states, in the DFT code, 5 runs (65 atoms): 620 to 3,749 s each on 16 vCPUs (AMD EPYC, AMD EPYC 9755, Intel Xeon, Intel Xeon 6975P-C).", "r²SCAN+rVV10 points that settle a saddle, and its search for lower states, in the DFT code, 6 runs (65 atoms): 742 to 5,305 s each on 16 vCPUs (AMD EPYC, AMD EPYC 9755, Intel Xeon, Intel Xeon Platinum 8259CL, Intel Xeon Platinum 8488C).", "r²SCAN+rVV10 single points that steer the search in the DFT code, 3 runs (65 atoms): 128 to 534 s each on 16 vCPUs (AMD EPYC, Intel Xeon).", "r²SCAN+rVV10 points that settle a saddle, and its search for lower states, in the DFT code, 4 runs (65 atoms): 67 to 424 s each on one H100."]}